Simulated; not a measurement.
{"formula": "AlNbO4", "space_group": "C2/m", "property": "phonon spectrum", "method": {"name": "harmonic phonons by finite displacements in r²SCAN", "program": "The DFT code for the forces and phonopy 4.13 for the interpolation, with our own scripts for the force constants and sums", "known_error": "In our tests of r²SCAN on insulators without moments, the highest optical frequency at Γ, without any longitudinal shift, was typically 1.3% from the measured one (91 crystals) and the entropy at 298 K 1.2% (62), with nine in ten within about 6 and 4%, but one soft polar mode was 30% too low."}, "notes": ["The force constants are from frozen waves at 6 distinct wavevectors, on a superlattice that is at least 7 Å across.", "The LO–TO splitting is from Born charges and ε∞ found by perturbation theory with r²SCAN.", "The optical frequencies at Γ are without the shift of the longitudinal modes.", "On a superlattice under 10 Å across the displacements may be off by 5% or more, since it has few of the long waves on which they rest.", "The sums over the modes are given whether or not the crystal survives to each temperature, and leave out anharmonicity and thermal expansion.", "An instability between the calculated wavevectors could be missed, as could a weak one to a uniform strain.", "The Debye temperature is that of a Debye spectrum with the same mean frequency, and can lie far from the usual one, which rests on the sound waves.", "The dispersion's lines are in the reciprocal axes of the conventional cell, and run from Γ up to the wave that doubles the primitive cell. A point with * is interpolated, which is least sure for the lowest branches, and can make a real mode imaginary. At ζ = 0 the longitudinal modes have their shift for that direction. On a superlattice under 10 Å across, a low mode with * can be off by half or more, as one was in our test of HfVGe.", "Wavevectors q are in the reciprocal axes of the conventional cell.", "The remaining notes are on the crystal's structure and ground state.", "In a wide-gap oxide of Ti, V, Nb, Ta, Mo or W, the gap in r²SCAN is typically 0 to 15% below the measured edge of absorption, by our tests."], "values": {"has_imaginary_modes": false, "highest_frequency_cm-1": 1041, "optical_frequencies_at_gamma_cm-1": [125, 171, 184, 222, 224, 239, 267, 274, 279, 306, 322, 339, 346, 348, 371, 399, 414, 433, 462, 470, 474, 500, 503, 505, 549, 559, 567, 673, 721, 797, 819, 927, 934], "highest_longitudinal_frequency_at_gamma_cm-1": 1041, "frequencies_at_zone_boundary_cm-1": {"q = (1, 0, 0)": [74, 115, 124, 139, 193, 203, 209, 234, 266, 270, 270, 279, 305, 307, 325, 338, 339, 353, 362, 419, 449, 455, 470, 492, 499, 500, 540, 559, 594, 667, 673, 721, 789, 913, 929, 963], "q = (0, 0, 1/2)": [74, 83, 120, 153, 173, 192, 199, 219, 239, 266, 276, 283, 299, 318, 319, 322, 354, 377, 395, 441, 448, 474, 485, 487, 497, 508, 547, 561, 563, 608, 677, 718, 813, 815, 936, 1036], "q = (1, 0, 1/2)": [108, 117, 138, 159, 180, 191, 211, 234, 245, 245, 262, 275, 300, 321, 328, 351, 353, 356, 374, 417, 443, 459, 494, 495, 497, 519, 539, 561, 588, 626, 677, 718, 772, 863, 952, 999], "q = (1/2, 1/2, 0)": [128, 153, 167, 181, 185, 218, 219, 237, 244, 280, 330, 331, 338, 340, 365, 366, 383, 398, 405, 417, 428, 434, 442, 447, 498, 505, 543, 549, 667, 676, 712, 785, 815, 857, 933, 947], "q = (1/2, 1/2, 1/2)": [155, 162, 163, 185, 194, 201, 203, 242, 244, 274, 323, 344, 353, 357, 366, 370, 379, 386, 393, 412, 440, 444, 446, 455, 496, 497, 545, 547, 666, 675, 729, 744, 814, 845, 956, 963]}, "dispersion_cm-1": {"(ζ, 0, 0)": {"ζ = 0": [0, 0, 0, 125, 171, 184, 222, 224, 239, 274, 279, 279, 312, 322, 346, 348, 364, 381, 399, 414, 433, 462, 471, 474, 500, 505, 543, 559, 567, 655, 673, 721, 797, 925, 927, 952], "ζ = 1/2*": [49, 65, 118, 126, 166, 207, 210, 222, 252, 274, 279, 282, 314, 315, 334, 342, 350, 361, 368, 432, 449, 453, 465, 483, 500, 502, 543, 559, 578, 663, 673, 721, 793, 915, 932, 958], "ζ = 1": [74, 115, 124, 139, 193, 203, 209, 234, 266, 270, 270, 279, 305, 307, 325, 338, 339, 353, 362, 419, 449, 455, 470, 492, 499, 500, 540, 559, 594, 667, 673, 721, 789, 913, 929, 963]}, "(0, ζ, 0)": {"ζ = 0": [0, 0, 0, 125, 171, 184, 224, 239, 239, 267, 275, 279, 306, 339, 346, 348, 353, 371, 399, 414, 433, 462, 471, 474, 503, 505, 549, 559, 567, 621, 721, 797, 819, 889, 927, 934], "ζ = 1/2*": [139, 154, 166, 175, 187, 195, 223, 240, 267, 271, 321, 329, 335, 356, 358, 373, 374, 401, 403, 421, 424, 438, 442, 444, 495, 507, 540, 555, 667, 676, 712, 786, 815, 856, 933, 947], "ζ = 1": [74, 115, 124, 139, 193, 203, 209, 234, 266, 270, 270, 279, 305, 307, 325, 338, 339, 353, 362, 419, 449, 455, 470, 492, 499, 500, 540, 559, 594, 667, 673, 721, 789, 913, 929, 963]}, "(0, 0, ζ)": {"ζ = 0": [0, 0, 0, 125, 171, 184, 222, 224, 239, 269, 274, 279, 317, 322, 341, 346, 348, 372, 414, 433, 433, 462, 474, 495, 500, 505, 540, 559, 567, 630, 673, 721, 797, 840, 927, 1041], "ζ = 1/4*": [50, 53, 117, 123, 167, 185, 204, 217, 245, 268, 277, 278, 315, 320, 327, 344, 352, 365, 406, 431, 450, 458, 481, 495, 498, 504, 543, 560, 568, 620, 675, 720, 803, 829, 932, 1038], "ζ = 1/2": [74, 83, 120, 153, 173, 192, 199, 219, 239, 266, 276, 283, 299, 318, 319, 322, 354, 377, 395, 441, 448, 474, 485, 487, 497, 508, 547, 561, 563, 608, 677, 718, 813, 815, 936, 1036]}}, "density_of_states": {"bin_width_cm-1": 100, "percent_of_modes": [1, 14, 16, 20, 19, 9, 5, 6, 4, 5, 1]}, "mean_frequency_cm-1": 435, "mean_frequency_by_element_cm-1": {"Al": 408, "Nb": 282, "O": 479}, "debye_temperature_of_the_mean_frequency_K": 834, "widest_gap_cm-1": 0, "zero_point_energy_meV_per_atom": 80.9, "vibrational_free_energy_meV_per_atom": {"50 K": 81, "100 K": 80, "200 K": 74, "298 K": 62, "600 K": -8, "1000 K": -154}, "vibrational_entropy_J_per_K_mol_atoms": {"50 K": 0.4, "100 K": 2.5, "200 K": 8.7, "298 K": 14.8, "600 K": 28.9, "1000 K": 40.8}, "isochoric_heat_capacity_J_per_K_mol_atoms": {"50 K": 1.2, "100 K": 5.3, "200 K": 12.9, "298 K": 17.4, "600 K": 22.4, "1000 K": 24.0}, "isochoric_specific_heat_at_298_K_J_per_g_K": 0.567, "mean_on_site_force_constant_N_per_m": {"Al": 296, "Nb": 629, "O": 270}, "rms_displacement_along_one_axis_at_298_K_Å": {"Al": 0.062, "Nb": 0.053, "O": 0.076}, "rms_displacement_along_one_axis_at_0_K_Å": {"Al": 0.043, "Nb": 0.03, "O": 0.054}, "rms_displacement_by_axis_at_298_K_Å": {"Al": {"a": 0.062, "b": 0.064, "c": 0.059}, "Nb": {"a": 0.055, "b": 0.052, "c": 0.053}, "O": {"a": 0.076, "b": 0.079, "c": 0.072}}}, "measured": ["Measured: heat capacity 98.88 J/(mol K) (polycrystal, 273 K, DSC).", "Measured: heat capacity 98.88 J/(mol K), or 16.48 J/(K·mol of atoms) (polycrystal, 273 K, DSC)."], "structure": {"cell": {"a": 12.135, "b": 3.766, "c": 6.482, "beta": 107.76}, "sites": [["Al", "4i", 0.2021, 0, 0.3235], ["Nb", "4i", 0.1047, 0, 0.7369], ["O", "4i", 0.0572, 0, 0.3624], ["O", "4i", 0.1409, 0, 0.0265], ["O", "4i", 0.2631, 0, 0.6417], ["O", "4i", 0.3576, 0, 0.2965]], "relaxed_in": "r²SCAN", "starting_structure": "a calculated one from the Materials Project"}, "ground_state": {"method": "r²SCAN", "program": "dft", "energy_above_hull_meV_per_atom": 0, "magnetic_order": "none"}, "notes_on_the_results": {"notes": ["The zone's boundary is listed only where a wave doubles the cell. The softest mode there has 56% of its kinetic energy on Nb, 29% on O and 15% on Al, and moves the atoms mostly along b.", "The spectrum has no gap wider than 6 cm⁻¹."]}, "run_times": {"this_property": ["r²SCAN single point, 97 runs: from 6 s (12 atoms, 72 k-points) to 56 s (24 atoms, 36 k-points) on 4 vCPUs, summing to 36 min.", "r²SCAN DFPT permittivity and Born charges with their ground state (12 atoms, 72 k-points, 288-point k-mesh for the field's response in a reduced basis): 2.9 min on 4 vCPUs (Intel Xeon 6975P-C).", "phonopy, phonon spectrum and thermal properties from given force constants (12 atoms): 8 s on 4 vCPUs (AMD EPYC).", "phonopy, phonon density of states from given force constants (12 atoms): 4 s on 4 vCPUs (AMD EPYC).", "phonopy, phonon dispersion from given force constants (12 atoms): 2 s on 4 vCPUs (AMD EPYC).", "Together these used 2.6 vCPU-hours."]}}